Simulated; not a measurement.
{"formula": "BaPtAu3", "space_group": "P6_3/mmc", "property": "relaxed structure and formation energy", "method": {"name": "r²SCAN", "program": "our DFT code", "known_error": "On alloys and other crystals with few anions or none in our tests, it missed measured formation enthalpies by 0.05 eV per atom and volumes by 1.5% on average. Its competing phases and elements may have used any of our builds. Put on one zero, their energies agreed within 0.13 meV per atom in nine of ten, but about one magnetic run in fifty ended in another state."}, "notes": ["A learned potential took the relaxation's first steps, and DFT finished it. No distortion of lower symmetry was looked for, except any that an order of spins or orbitals brings, so the crystal may be unstable against one.", "The values with spin–orbit coupling rest on a further run, with no atom moved. All the others leave it out. In our tests on six compounds, our DFT code and VASP differed by 0.01 eV per atom on average in the coupling's effect on the formation energy.", "The hull is built from a list of measured and predicted phases of these elements, in the same method. Most of those were relaxed by a learned potential and then loosely by DFT, which in a few left the potential's cell as it was.", "In our tests the cohesive energies of 22 transition metals missed by 0.4 eV per atom on average, and a compound carries its elements' errors in proportion.", "The states at the Fermi level are averaged over about 0.1 eV.", "The formation energy is relative to bcc Ba, fcc Pt and fcc Au.", "Our list of phases has no other structure of this formula, so none was compared."], "values": {"formation_energy_eV_per_atom": -0.529, "energy_above_hull_meV_per_atom": 60, "cohesive_energy_eV_per_atom": 4.13, "band_gap_eV": 0.0, "states_at_fermi_level_per_eV_per_atom": 0.31, "unenhanced_sommerfeld_coefficient_mJ_per_K2_per_mol_of_atoms": 0.73, "density_g_per_cm3": 13.21, "volume_Å3_per_atom": 23.21, "magnetic_order": "none", "formation_energy_with_spin_orbit_eV_per_atom": -0.515, "band_gap_with_spin_orbit_eV": 0.0, "states_at_fermi_level_with_spin_orbit_per_eV_per_atom": 0.33, "dimensions_of_bonding": 3, "is_polar": false, "nearest_neighbours_Å": {"Pt–Au": 2.72, "Ba–Au": 3.37}, "neighbours": {"Ba": "12 Au (6 at 3.37 and 6 at 3.38 Å) [distorted anticuboctahedron]", "Pt": "6 Au at 2.72 Å and 2 Pt at 2.96 Å", "Au": "2 Pt at 2.72 Å, 2 Au at 2.77 Å and 4 Ba (2 at 3.37 and 2 at 3.38 Å)"}, "lowest_mixture_of_other_formulas": [{"formula": "Ba2Pt5Au5", "space_group": "Pmmm", "share_of_atoms": 0.48, "formation_energy_eV_per_atom": -0.563, "structure_is_from": "Alexandria"}, {"formula": "BaAu5", "space_group": "P6/mmm", "share_of_atoms": 0.32, "formation_energy_eV_per_atom": -0.486, "structure_is_from": "the Materials Project"}, {"formula": "BaAu2", "space_group": "P6/mmm", "share_of_atoms": 0.2, "formation_energy_eV_per_atom": -0.816, "structure_is_from": "the Materials Project"}], "energy_above_that_mixture_meV_per_atom": 60}, "structure": {"cell": {"a": 6.725, "c": 5.926}, "sites": [["Ba", "2c", "1/3", "2/3", 0.25], ["Pt", "2a", 0, 0, 0], ["Au", "6h", 0.8038, 0.6076, 0.25]], "relaxed_in": "r²SCAN", "before_relaxation": {"source": "a calculated one from the Alexandria database", "space_group": "P6_3/mmc", "cell": {"a": 6.812, "c": 5.978}, "sites": [["Ba", "2c", "1/3", "2/3", 0.25], ["Pt", "2a", 0, 0, 0], ["Au", "6h", 0.804, 0.608, 0.25]]}}, "notes_on_the_results": {"notes": ["No lower state came from starting with parallel or opposed spins."]}, "run_times": {"relaxation_and_ground_state": ["The learned potential PET-MAD, first guess at the structure, which DFT may not use (10 atoms): 16 s on 4 vCPUs (AMD EPYC).", "Our DFT code, r²SCAN single point, 9 runs: from 16 s (10 atoms, 6×6×6 k-mesh, light settings) to 67 s (20 atoms, 81 k-points, spin-polarised, light settings) on 4 vCPUs (Intel Xeon), summing to 4.2 min.", "Our DFT code, r²SCAN single point, 3 runs (20 atoms, 108 k-points, spin-polarised, light settings): 36 to 48 s each on 16 vCPUs, summing to 2.2 min.", "Our DFT code, r²SCAN relaxation (10 atoms, 252 k-points, 5 steps): 12 s on 16 vCPUs (Intel Xeon).", "Our DFT code, r²SCAN single point with band energies (10 atoms, 252 k-points, bands at 102 k-points): 15 s on 16 vCPUs (Intel Xeon).", "Our DFT code, r²SCAN single point with density of states (10 atoms, 5×5×5 k-mesh, 10×10×10 k-mesh for the density of states): 36 s on 4 vCPUs (Intel Xeon).", "Our DFT code, r²SCAN+SOC single point with density of states (10 atoms, 5×5×5 k-mesh, 10×10×10 k-mesh for the density of states): 50 s on 16 vCPUs (Intel Xeon).", "Together these used 76 vCPU-minutes."]}}